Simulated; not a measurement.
{"formula": "YRhGe", "space_group": "P-62m", "property": "orbital make-up of the electronic states", "method": {"name": "r²SCAN, with Löwdin's projections of the states", "program": "our DFT code", "known_error": "In our tests on 61 crystals, our DFT code and VASP agreed within 0.05 eV on a centre and 1 point on a share nine times in ten, but another choice of orbitals often changes a share by 10 to 60% of itself, and typically moves a centre by 0.1 eV, or by 0.3 for an early metal's d and 0.7 for a metal's p."}, "notes": ["Our DFT code projects the states on free atoms' orbitals, made orthogonal by Löwdin's method, and our own script averages over energy, so counts and shares are approximate.", "A shell's centre is the mean energy of the middle 80% of its filled states, over all its element's atoms, and its marks are the means around their 10% and 90% points. Its count includes its share of the bonds, so a formally empty shell has one too.", "Energies are from the Fermi level, and states are counted down to −12 eV, or −17 for Y 4d, Ge 4s and Ge 4p. A shell may have gaps between its marks, so its centre is a mean and needn't be a level. Weight in a distant band can pull a mark far out, and the centre too.", "Densities of states are of both spins, and are converged to about 5%, except beside narrow peaks and in dips. Those at the Fermi level are averaged over about 0.1 eV, so beside a steep edge they take in its tail.", "The rest of the states lies in shells that aren't named, such as most elements' outer s, or in no orbital, as between the atoms. Most metals' empty p shells aren't projected on, so their neighbours' counts and shares take in part of that weight.", "The d shell of Y is wide enough to take in part of the neighbours' states, so its weight in the filled states and at the Fermi level can be too high."], "caution": "The crystal's structure or ground state is in some doubt; see the notes after the results.", "structure": {"cell": {"a": 6.939, "c": 3.995}, "sites": [["Y", "3f", 0.4166, 0, 0], ["Rh", "3g", 0.7647, 0, 0.5], ["Ge", "1a", 0, 0, 0], ["Ge", "2d", "1/3", "2/3", 0.5]], "relaxed_in": "r²SCAN", "starting_structure": "a calculated one from the Open Quantum Materials Database"}, "values": {"filled_shells": {"Y 4d": {"electrons_per_atom": 2.1, "centre_eV": -2.47, "lower_mark_eV": -7.2, "upper_mark_eV": -0.5}, "Rh 4d": {"electrons_per_atom": 8.3, "centre_eV": -2.44, "lower_mark_eV": -4.2, "upper_mark_eV": -1.1}, "Ge 4s": {"electrons_per_atom": 1.3, "centre_eV": -8.92, "lower_mark_eV": -9.8, "upper_mark_eV": -5.8}, "Ge 4p": {"electrons_per_atom": 3.0, "centre_eV": -2.75, "lower_mark_eV": -4.7, "upper_mark_eV": -0.7}}, "states_at_the_fermi_level_per_eV_per_atom": 0.3, "mean_states_per_eV_per_atom_in_ranges_from_the_fermi_level": {"−1.5 to 0 eV": 0.7, "−0.3 to 0 eV": 0.35, "0 to 0.3 eV": 0.32, "0 to 1.5 eV": 0.47}, "shares_at_the_fermi_level_percent": {"Rh 4d": 39, "Y 4d": 29, "Ge 4p": 25, "Ge 4s": 2, "the rest": 5}, "states_at_the_fermi_level_per_eV_per_atom_of_its_element": {"Y 4d": 0.26, "Rh 4d": 0.36, "Ge 4s": 0.016, "Ge 4p": 0.23}}, "ground_state": {"method": "r²SCAN", "program": "our DFT code", "energy_above_hull_meV_per_atom": 30, "magnetic_order": "none"}, "notes_on_the_results": {"notes": ["Within 1.5 eV of the Fermi level the density of states, per eV and atom and averaged over about 0.1 eV, is highest (1.06) at −1.25 eV. Within 1.5 eV of the Fermi level it is lowest (0.17) at the upper end of that range.", "The remaining notes are on the crystal's structure and ground state.", "The crystal lies 30 meV per atom above another structure of this formula, one from the Materials Project in space group Pnma."]}, "run_times": {"this_property": ["Our DFT code, r²SCAN single point with density of states (9 atoms, 324 k-points, 2,057-point k-mesh for the density of states): 25 s on 16 vCPUs (Intel Xeon)."]}}